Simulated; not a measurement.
{"formula": "La2IBr2", "space_group": "C2/m", "property": "Bader charges", "method": {"name": "r²SCAN+rVV10, with Bader's analysis of the density", "program": "our DFT code", "known_error": "In our tests on over 100 crystals, our DFT code's and VASP's mean charges of an element differed by 0.01 e in the median, and by about 0.3 e at most, in perchlorates, where our DFT code's match a calculation with all the electrons."}, "notes": ["Sites are numbered by element in the order of the structure's list, and are given only where an element's atoms differ by 0.05 e or more.", "A Bader charge is not an oxidation state: in a salt it's usually smaller, and in an alloy it also counts how the atoms share the space.", "Our own script averages the atoms' charges, and gives any maximum of the density on a bond between two like atoms of a non-metal or metalloid to those atoms.", "Electrons between the atoms, as in an electride, count as an atom's unless the density has a maximum there.", "The values leave out spin–orbit coupling.", "The remaining notes are on the crystal's structure and ground state.", "Without a U, r²SCAN+rVV10 can turn an insulating oxide or halide with moments into a metal.", "r²SCAN+rVV10 can give a metal moments that are too large, or that the real one lacks, and can choose the wrong order."], "caution": "The crystal's structure or ground state is in some doubt; see the notes after the results.", "values": {"mean_charges_e": {"La": 1.23, "I": -0.72, "Br": -0.87}, "charges_of_unlike_sites_e": {"Br1": -0.93, "Br2": -0.81}, "mean_basin_volumes_Å3": {"La": 26.3, "I": 46.9, "Br": 33.0}}, "structure": {"cell": {"a": 13.483, "b": 5.982, "c": 8.666, "beta": 108.41}, "sites": [["La", "4i", 0.0059, 0, 0.286], ["La", "4i", 0.3531, 0, 0.4298], ["I", "4i", 0.1702, 0, 0.0785], ["Br", "4i", 0.1895, 0, 0.6118], ["Br", "4i", 0.4996, 0, 0.2185]], "relaxed_in": "r²SCAN+rVV10", "starting_structure": "a calculated one from the Alexandria database"}, "ground_state": {"method": "r²SCAN+rVV10", "program": "our DFT code", "energy_above_hull_meV_per_atom": 43, "magnetic_order": "ferromagnetic", "kind_of_order_is_decided_in_this_method": false}, "notes_on_the_results": {"notes": ["The remaining notes are on the crystal's structure and ground state.", "The magnetic order is undecided, since the lowest states are too close to rank with confidence."]}, "run_times": {"this_property": ["Our DFT code, r²SCAN+rVV10 single point with Bader charges (10 atoms, 288 k-points, spin-polarised): 1.7 min on 16 vCPUs (Intel Xeon)."]}}